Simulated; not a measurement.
{"formula": "InAlMoO6", "space_group": "P4_2nm", "property": "Bader charges", "method": {"name": "r²SCAN, with Bader's analysis of the density", "program": "our DFT code", "known_error": "In our tests on over 100 crystals, our DFT code's and VASP's mean charges of an element differed by 0.01 e in the median, and by about 0.3 e at most, in perchlorates, where our DFT code's match a calculation with all the electrons."}, "notes": ["Sites are numbered by element in the order of the structure's list, and are given only where an element's atoms differ by 0.05 e or more.", "A Bader charge is not an oxidation state: in a salt it's usually smaller, and in an alloy it also counts how the atoms share the space.", "Our own script averages the atoms' charges, and gives any maximum of the density on a bond between two like atoms of a non-metal or metalloid to those atoms.", "The remaining notes are on the crystal's structure and ground state.", "The gap in r²SCAN is typically 20 to 30% too narrow, by our tests."], "values": {"mean_charges_e": {"In": 2.03, "Al": 2.6, "Mo": 2.92, "O": -1.26}, "charges_of_unlike_sites_e": {"O1": -1.29, "O2": -1.27, "O3": -1.22}, "mean_basin_volumes_Å3": {"In": 11.3, "Al": 3.2, "Mo": 8.4, "O": 12.5}}, "structure": {"cell": {"a": 4.645, "c": 9.054}, "sites": [["In", "2a", 0, 0, 0], ["Al", "2a", 0, 0, 0.33], ["Mo", "2a", 0, 0, 0.6676], ["O", "4c", 0.1791, 0.1791, 0.4946], ["O", "4c", 0.2074, 0.2074, 0.1806], ["O", "4c", 0.2108, 0.2108, 0.8076]], "relaxed_in": "r²SCAN", "starting_structure": "a calculated one from the Alexandria database"}, "ground_state": {"method": "r²SCAN", "program": "our DFT code", "energy_above_hull_meV_per_atom": 84, "magnetic_order": "none"}, "run_times": {"this_property": ["Our DFT code, r²SCAN single point with Bader charges (18 atoms, 192 k-points): 28 s on 4 vCPUs (AMD EPYC)."]}}